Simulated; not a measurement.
{"formula": "MgMnHfSe4", "space_group": "Imma", "property": "refractive index and optical absorption", "method": {"name": "r²SCAN by independent particles, moved to HSE06's gap, without excitons, local fields, phonons or spin–orbit coupling", "program": "dft", "known_error": "We have no test on magnets, and in our tests on 54 other crystals with direct gaps over 1.2 eV, it missed the refractive index measured below the gap by 3% on average."}, "notes": ["HSE06 can hold up moments and open a false gap in a compound that is really a metal, as many with one d electron or a mixed valence are.", "The onsets share the error of HSE06's gap. In our tests on eight chalcogenides of divalent manganese, HSE06 missed the measured gap by 0.3 eV on average, and was about 1 eV too narrow in the one oxide.", "The remaining notes are on the crystal's structure and ground state.", "r²SCAN can choose the wrong magnetic order, or give one to a crystal that really has none."], "caution": "Some of these results are doubtful; see the notes after them.", "values": {"refractive_index_at_long_wavelengths": 2.67, "electronic_permittivity": 7.12, "refractive_index_at_589_nm": 3.13, "refractive_index_at_589_nm_by_polarisation": {"along a": 2.93, "along b": 3.2, "along c": 3.25}, "birefringence_at_long_wavelengths": 0.151, "birefringence_at_589_nm": 0.323, "abbe_number": null, "onset_of_direct_absorption_at_1_per_μm_eV": 2.02, "onset_above_band_gap_eV": 1.01, "onset_of_direct_absorption_at_10_per_μm_eV": 2.36, "direct_absorption_at_589_nm_per_μm": 1.6, "efficiency_of_an_ideal_solar_cell_0.5_μm_thick_by_direct_absorption_percent": 12.1}, "structure": {"cell": {"a": 7.786, "b": 7.83, "c": 11.307}, "sites": [["Mg", "4e", 0, 0.25, 0.641], ["Mn", "4c", 0.25, 0.25, 0.25], ["Hf", "4a", 0, 0, 0], ["Se", "8h", 0, 0.0191, 0.2349], ["Se", "8i", 0.2378, 0.25, 0.0025]], "relaxed_in": "r²SCAN", "starting_structure": "a calculated one from the Alexandria database"}, "ground_state": {"method": "r²SCAN", "program": "dft", "energy_above_hull_meV_per_atom": 58, "magnetic_order": "antiferromagnetic"}, "notes_on_the_results": {"notes": ["Every transition is moved up by 0.61 eV, which makes the least direct gap 1.02 eV, as in HSE06. That is also its band gap.", "The transition across r²SCAN's least direct gap is forbidden or nearly so: its Kane energy 2|p|²/m is under 0.01 eV. The first transition at that point whose mean Kane energy is 1 eV or more lies 1.74 eV higher.", "Direct absorption that is under 1 per μm, but can still matter in a thick piece, begins at the least direct gap of 1.02 eV.", "Some polarisation reaches 1 per μm at 1.80 eV, and at 2.11 eV all of them do, a spread of 0.31 eV. By axis, it is first reached at 2.03 eV along a, 1.80 eV along b and 2.11 eV along c. In between, the strongest absorption falls back to 0.86 per μm, at 1.96 eV.", "Up to 8 eV, the mean ε₂, smoothed by 0.1 eV, has peaks of 4.9 at 2.9 eV, 7.0 at 3.8 eV and 8.6 at 6.4 eV.", "Light of 589 nm lies above the direct gap, so the index there is the real part of a complex one, which we haven't tested and which can change fast with the wavelength. The mean index rises by 0.1404 from 656 to 486 nm, for an Abbe number of 15.2, which doesn't count, since the crystal absorbs at or near those wavelengths.", "Sunlight (AM1.5G) offers 47.2 mA/cm² above the band gap of 1.02 eV, of which a film 500 nm thick on a mirror, with no reflection at its front, absorbs 18.8. With only the radiative loss of a perfect absorber with that gap, a film's efficiency would be 12.1%. That is as uncertain as the absorption near the edge.", "The shift exceeds the gap that it corrects, so the strength of the absorption near the edge is uncertain. Where that absorption is strong, the index is uncertain too, even at long wavelengths. In a magnet one shift for all transitions is crude, and those within an ion's own shell, which colour many such crystals, are missing.", "The remaining notes are on the crystal's structure and ground state.", "Without a U, the gap in r²SCAN of a compound with moments on an open d shell can be several times too narrow."]}, "run_times": {"this_property": ["HSE06 single point with band energies (28 atoms, 8 k-points, bands at 3 k-points, spin-polarised): 78 s on 32 vCPUs (AMD EPYC).", "r²SCAN single point with independent-particle optics (28 atoms, 150 k-points, 75-point k-mesh for the optics, 396 bands, k·p interpolation between the k-points, spin-polarised): 4.1 min on 16 vCPUs (AMD EPYC).", "r²SCAN single point with independent-particle optics (28 atoms, 150 k-points, 1 k-point for the optics, 75 empty bands, spin-polarised): 1.9 min on 16 vCPUs (AMD EPYC).", "Together these used 2.3 vCPU-hours."]}}